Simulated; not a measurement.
{"formula": "RuIrO4", "space_group": "Cmmm", "property": "band gap", "method": {"name": "HSE06, without phonons or spin–orbit coupling", "program": "dft", "known_error": "In our one test on a magnet of a 4d or 5d metal HSE06's gap was about 2 eV wider than the measured one, and in 44 magnetic insulators of 3d metals it missed by 0.7 eV on average."}, "notes": ["Whether the gap is direct is judged in the zone of the magnetic cell, which is twice as large as the crystal's primitive cell and folds its bands.", "HSE06 with spin–orbit coupling isn't set up here for magnets.", "Spin–orbit coupling, which is left out, may change this gap.", "An atomic sphere holds only a third to three quarters of a 4d or 5d ion's spin.", "The remaining notes are on the crystal's structure and ground state.", "Without a U, r²SCAN can turn an insulating oxide or halide with moments into a metal.", "The magnetic orders were compared without spin–orbit coupling, which is strong on Ru, and can change which is lowest.", "r²SCAN can give a metal moments that are too large, or that the real one lacks, and can choose the wrong order."], "caution": "Some of these results are doubtful; see the notes after them.", "values": {"band_gap_eV": 0.1, "gap_type": "indirect", "least_direct_gap_eV": 0.34, "band_gap_with_spin_orbit_eV": null, "sizes_of_the_largest_moments_within_atomic_spheres_μB": {"Ru": 1.01, "Ir": 0.35}}, "structure": {"cell": {"a": 6.344, "b": 6.348, "c": 3.137}, "sites": [["Ru", "2a", 0, 0, 0], ["Ir", "2c", 0.5, 0, 0.5], ["O", "4g", 0.307, 0, 0], ["O", "4j", 0, 0.1919, 0.5]], "relaxed_in": "r²SCAN", "starting_structure": "a calculated one from the Open Quantum Materials Database"}, "ground_state": {"method": "r²SCAN", "program": "dft", "energy_above_hull_meV_per_atom": 0, "band_gap_eV": 0.0, "band_gap_with_spin_orbit_eV": 0.0, "magnetic_order": "antiferromagnetic"}, "notes_on_the_results": {"notes": ["HSE06's state is the lower of two that were found with the d or f orbitals filled differently, by 2 meV per atom.", "Its orbitals have less symmetry than the structure, which wasn't relaxed in that state. A distortion would probably widen the gap, and an edge may lie at only some of the k-points that the structure makes equivalent.", "HSE06's run for the gap ends with other moments than the ground state's: the moment on one Ir goes from 0.00 to 0.35 μB.", "HSE06 can hold up moments and open a false gap in a compound of a 4d or 5d metal that is really a metal, as many ruthenates and molybdates are.", "The remaining notes are on the crystal's structure and ground state.", "The crystal's relaxation began in space group P2/m with 6 atoms in the primitive cell, and ended within 0.03 Å of the higher symmetry of space group Cmmm."]}, "run_times": {"this_property": ["HSE06 single point with band energies, 6 runs (12 atoms, 126 k-points, spin-polarised): from 18 min (bands at 11 k-points) to 49 min (bands at 8 k-points) on 16 vCPUs, summing to 2.9 h.", "PBEsol+U single point, 7 runs (12 atoms, 36 k-points, spin-polarised): 6 to 8 s each on 4 vCPUs (AMD EPYC), summing to 49 s.", "PBEsol+U search for the lowest filling of the orbitals (12 atoms, 36 k-points, spin-polarised, light settings): 55 s on 4 vCPUs (AMD EPYC).", "Together these used 46 vCPU-hours."]}}